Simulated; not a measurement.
{"formula": "Gd2ZrO5", "space_group": "Cmcm", "property": "lattice thermal conductivity", "of": {"temperature_K": 600}, "method": {"name": "the phonons' Boltzmann equation with three-phonon, four-phonon and isotope scattering but none by spins, and wave-like tunnelling between branches, on forces from r²SCAN", "program": "The DFT code, phono3py 4.13 and FourPhonon 1.3, with our own scripts for the force constants", "known_error": "In our test of r²SCAN near 300 K on 7 crystals with such strongly damped phonons, it was typically a factor of 1.4 from the measured value, and mostly too low. None of those was a metal or a magnet, or held hydrogen."}, "notes": ["The crystal is taken as perfectly ordered, and any mixing of its elements on one kind of site, as in a solid solution, would usually lower the conductivity, and greatly if their masses differ widely.", "The conductivity is a mean over directions, for the perfect lattice as it is at 0 K, whether or not that survives to this temperature.", "The force constants were fitted to the forces in 86 randomly displaced supercells, with Born charges found by perturbation theory with PBEsol, on the crystal as relaxed in that.", "The forces are those of the antiferromagnetic state that was calculated, at 0 K. Heat that the spins carry is left out, and so is their scattering of phonons. That scattering would lower the lattice's part, above all where the spins are disordered. In our test at 300 K, MnF₂, MnO and MnTe, and NiO and Fe₂O₃ with a U, came out at 0.7 to 1.4 times their measured conductivities, but Cr₂O₃ at 3.4 times.", "The strongest bonds set the cubic forces' share, which says little of a loosely held atom.", "The carriers' medians are weighted by the heat that each mode carries, and that of the free path needn't be the product of the other two. These medians follow whichever modes still carry the heat, so more scattering can raise them.", "Branches are counted from the lowest at each wavevector.", "The phonons' mesh has 550 wavevectors, and a listed mode's share of the heat is that of all its equivalent wavevectors together. The modes nearest Γ also stand for the longer waves that the mesh misses, so their shares, and those of the lowest frequencies, depend on the mesh.", "Tunnelling between branches is in the conductivity, and is left out of the shares of the heat and of the medians.", "The grains' walls are taken to scatter every phonon. The values by axis within one grain have the bulk crystal's tunnelling.", "The heat capacity and the diffusivity too are the vibrations' alone.", "Wavevectors q are in the reciprocal axes of the conventional cell. After ≡ comes the shortest equivalent one.", "The remaining notes are on the crystal's structure and ground state.", "The gap in r²SCAN is typically 20 to 30% too narrow, by our tests.", "r²SCAN can choose the wrong magnetic order, or give one to a crystal that really has none."], "caution": "Some of these results are doubtful; see the notes after them.", "values": {"conductivity_W_per_m_K": 4.4, "conductivity_by_axis_W_per_m_K": {"a": 4.8, "b": 3.3, "c": 5.2}, "isotopically_pure_conductivity_W_per_m_K": 4.4, "conductivity_in_100_nm_grains_W_per_m_K": 3.3, "conductivity_by_axis_within_one_100_nm_grain_W_per_m_K": {"a": 3.8, "b": 2.4, "c": 3.6}, "frequency_below_which_heat_is_carried_in_100_nm_grains_cm-1": {"50%": 70, "90%": 258}, "percent_of_heat_by_the_lowest_three_branches_in_100_nm_grains": 59, "lattice_thermal_diffusivity_mm2_per_s": 1.8, "isochoric_heat_capacity_MJ_per_m3_K": 2.41, "heat_carriers": {"median_free_path_nm": 26, "median_speed_km_per_s": 2.9, "median_lifetime_ps": 7.6, "percent_of_heat_capacity_that_carries_half_the_heat": 0.99}, "frequency_below_which_heat_is_carried_cm-1": {"50%": 55, "90%": 188}, "percent_of_heat_by_frequency_cm-1": {"0 to 50": 44, "50 to 100": 34, "100 to 150": 8, "150 to 200": 5, "200 to 250": 2, "250 to 300": 1, "300 to 350": 1, "350 to 400": 2, "over 400": 4}, "percent_of_heat_by_branch": {"1": 27, "2": 27, "3": 16, "4": 5, "5": 5, "6": 1, "7 to 48": 20}, "modes_that_carry_the_most_heat": [{"branch": 2, "at": "q = (0, 0, 1/5)", "equivalent_wavevectors": 2, "frequency_cm-1": 19, "speed_km_per_s": 3.0, "lifetime_ps": 160, "percent_of_heat": 3.7}, {"branch": 2, "at": "q = (0, 1/5, 1/5)", "equivalent_wavevectors": 4, "frequency_cm-1": 29, "speed_km_per_s": 3.4, "lifetime_ps": 65, "percent_of_heat": 3.4}, {"branch": 1, "at": "q = (0, 1/5, 1/5)", "equivalent_wavevectors": 4, "frequency_cm-1": 20, "speed_km_per_s": 2.9, "lifetime_ps": 81, "percent_of_heat": 3.0}, {"branch": 2, "at": "q = (1/11, 0, 0)", "equivalent_wavevectors": 2, "frequency_cm-1": 22, "speed_km_per_s": 2.9, "lifetime_ps": 85, "percent_of_heat": 2.4}, {"branch": 2, "at": "q = (1/11, 1/5, 1/5)", "equivalent_wavevectors": 8, "frequency_cm-1": 34, "speed_km_per_s": 3.0, "lifetime_ps": 23, "percent_of_heat": 1.8}, {"branch": 3, "at": "q = (0, 1/5, 0)", "equivalent_wavevectors": 2, "frequency_cm-1": 37, "speed_km_per_s": 6.3, "lifetime_ps": 18, "percent_of_heat": 1.8}, {"branch": 3, "at": "q = (1/11, 1/5, 1/5)", "equivalent_wavevectors": 8, "frequency_cm-1": 62, "speed_km_per_s": 5.2, "lifetime_ps": 6.3, "percent_of_heat": 1.5}, {"branch": 3, "at": "q = (1/11, 0, 1/5)", "equivalent_wavevectors": 4, "frequency_cm-1": 55, "speed_km_per_s": 5.5, "lifetime_ps": 9.5, "percent_of_heat": 1.4}], "heat_capacity_weighted_anharmonic_linewidth_percent_of_frequency": 4.8, "cubic_forces_at_classical_thermal_displacements_percent_of_harmonic": 20, "four_phonon_percent_of_heat_carrying_phonons_scattering": 10, "tunnelling_percent_of_conductivity": 11}, "structure": {"cell": {"a": 4.135, "b": 11.406, "c": 10.972}, "sites": [["Gd", "8f", 0, 0.1397, 0.0674], ["Zr", "4c", 0, 0.8252, 0.25], ["O", "4c", 0, 0.2671, 0.25], ["O", "8f", 0, 0.049, 0.6193], ["O", "8f", 0, 0.2884, 0.5883]], "relaxed_in": "r²SCAN", "starting_structure": "a calculated one, made by putting other elements into a structure from the Materials Project or the Crystallography Open Database and relaxing it with the learned potential PET-OMat"}, "ground_state": {"method": "r²SCAN", "program": "dft", "energy_above_hull_meV_per_atom": 54, "magnetic_order": "antiferromagnetic"}, "notes_on_the_results": {"notes": ["The conductivity would be 12% higher without four-phonon scattering, and 1% lower in the relaxation-time approximation.", "Our own correction for the longest sound waves, which phono3py's mesh samples poorly, gives 11% of the conductivity.", "Tunnelling isn't calculated again for the mean values without four-phonon scattering, with one isotope of each element and in grains, but is held at 0.50 W/(m K).", "By the fitted force constants, the lowest optical mode at Γ is 82 cm⁻¹, moving the atoms mostly along a, with 51% of its kinetic energy on Zr, 34% on Gd and 15% on O; and the lowest mode of the waves that double the cell, at the zone-boundary point q = (1, 0, 0) ≡ (0, 1, 0), is 26 cm⁻¹, moving the atoms mostly along a, with 66% of its kinetic energy on Gd, 19% on Zr and 14% on O. Under 40 cm⁻¹ the fit can be off by tens of cm⁻¹, and can hide a weak instability.", "At 600 K its phonons are strongly damped. Heat then also shifts their frequencies, which is left out, and can change the value by a third or more.", "A separate calculation of its harmonic spectrum, by frozen waves, found no imaginary mode at its own wavevectors.", "The remaining notes are on the crystal's structure and ground state.", "Learned potentials relaxed some other structures of this formula and put them higher, and DFT didn't calculate them, so one may still be lower."]}, "run_times": {"this_property": ["Drawing of randomly displaced supercells: 2 s on 4 vCPUs (AMD EPYC).", "r²SCAN single point, 88 runs (spin-polarised): from 13 s (64 atoms, 2 k-points) to 70 s (80 atoms, 2×2×2 k-mesh) on 16 vCPUs (AMD EPYC), summing to 41 min.", "r²SCAN single point, 2 runs (48 atoms, 2 k-points, spin-polarised): 56 to 57 s each on 4 vCPUs (AMD EPYC).", "PBEsol single point, 2 runs (16 atoms, spin-polarised): 33 s (48 k-points) and 53 s (180 k-points) on 4 vCPUs (AMD EPYC).", "PBEsol relaxation (16 atoms, 48 k-points, spin-polarised, 6 steps): 15 s on 16 vCPUs (AMD EPYC).", "PBEsol single point with band energies, 2 runs (16 atoms, 180 k-points, spin-polarised): 19 s (bands at 13 k-points) and 29 s (bands at 67 k-points) on 16 vCPUs (AMD EPYC).", "PBEsol DFPT permittivity and Born charges with their ground state (16 atoms, 48 k-points, spin-polarised): 2.6 min on 16 vCPUs (AMD EPYC).", "phono3py and FourPhonon, phonon Boltzmann transport with three-phonon scattering and randomly sampled four-phonon processes, after a fit of force constants to given forces (16 atoms, 550 three-phonon q-points): 7.2 min on 16 vCPUs (Intel Xeon).", "Together these used 14 vCPU-hours."]}}